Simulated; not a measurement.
{"formula": "Rh2As", "space_group": "Fm-3m", "property": "Bader charges", "method": {"name": "r²SCAN, with Bader's analysis of the density", "program": "our DFT code", "known_error": "In our tests on over 100 crystals, our DFT code's and VASP's mean charges of an element differed by 0.01 e in the median, and by about 0.3 e at most, in perchlorates, where our DFT code's match a calculation with all the electrons."}, "notes": ["A Bader charge is not an oxidation state: in a salt it's usually smaller, and in an alloy it also counts how the atoms share the space.", "Our own script averages the atoms' charges, and gives any maximum of the density on a bond between two like atoms of a non-metal or metalloid to those atoms.", "Electrons between the atoms, as in an electride, count as an atom's unless the density has a maximum there."], "values": {"mean_charges_e": {"Rh": -0.11, "As": 0.22}, "mean_basin_volumes_Å3": {"Rh": 16.4, "As": 13.3}}, "structure": {"cell": {"a": 5.692}, "sites": [["Rh", "8c", 0.25, 0.25, 0.25], ["As", "4a", 0, 0, 0]], "relaxed_in": "r²SCAN", "starting_structure": "a calculated one from the Materials Project"}, "ground_state": {"method": "r²SCAN", "program": "our DFT code", "energy_above_hull_meV_per_atom": 0, "magnetic_order": "none"}, "run_times": {"this_property": ["Our DFT code, r²SCAN single point with Bader charges (3 atoms, 17×17×17 k-mesh): 5 s on 4 vCPUs (AMD EPYC)."]}}